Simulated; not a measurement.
{"formula": "Ce3ReN6", "space_group": "Cmc2_1", "property": "band gap", "method": {"name": "HSE06, without phonons or spin–orbit coupling", "program": "dft", "known_error": "In our tests HSE06 and r²SCAN disagreed on which magnets are half-metals, as on Co₂MnSi and Co₂FeSi, and we have no test of one spin's gap against measurement."}, "notes": ["HSE06 exaggerates a metal's splitting of the spins, and can make a half-metal of one that really has no such gap, or no moments.", "The calculation keeps the crystal's symmetry, so it could miss a gap that needs orbitals or charges to order, or atoms to pair.", "The remaining notes are on the crystal's structure and ground state.", "r²SCAN leaves the 4f electron of trivalent Ce at the Fermi level, which can make an insulator a metal. A partly filled 4f shell has several states in r²SCAN, and a calculation can end in one that is up to 0.1 eV per atom above the lowest.", "r²SCAN can give a metal moments that are too large, or that the real one lacks, and can choose the wrong order."], "caution": "Some of these results are doubtful; see the notes after them.", "values": {"band_gap_eV": 0.0, "gap_of_one_spin_eV": 2.74, "sizes_of_the_largest_moments_within_atomic_spheres_μB": {"Ce": 0.52}}, "structure": {"cell": {"a": 9.259, "b": 11.812, "c": 5.625}, "sites": [["Ce", "4a", 0, 0.0981, 0], ["Ce", "8b", 0.2011, 0.3985, 0.0232], ["Re", "4a", 0, 0.304, 0.5731], ["N", "4a", 0, 0.2877, 0.2503], ["N", "4a", 0, 0.4486, 0.6796], ["N", "8b", 0.1522, 0.241, 0.7245], ["N", "8b", 0.1561, 0.0079, 0.2657]], "relaxed_in": "r²SCAN", "starting_structure": "a calculated one from the Alexandria database"}, "ground_state": {"method": "r²SCAN", "program": "dft", "energy_above_hull_meV_per_atom": 0, "band_gap_eV": 0.0, "band_gap_with_spin_orbit_eV": 0.0, "magnetic_order": "ferromagnetic", "kind_of_order_is_decided_in_this_method": false}, "notes_on_the_results": {"notes": ["The bands touch, cross or nearly do, so any gap is under 0.05 eV.", "The band edges aren't followed once the gap has closed, so how far the bands overlap or have crossed is unknown.", "It is a half-metal in HSE06: the minority spin has a gap of 2.74 eV, with the Fermi level about 1.5 eV above the gap's lower edge.", "HSE06's state is the lower of two that were found with the d or f orbitals filled differently, by 3 meV per atom.", "In r²SCAN it is a half-metal too.", "The remaining notes are on the crystal's structure and ground state.", "The magnetic order is undecided, since the lowest states are too close to rank with confidence.", "Spin–orbit coupling takes the ground state's density of states at the Fermi level from 0.65 to 0.87 per eV per atom. So large a change may come from a sharp peak, and is then unreliable."]}, "run_times": {"this_property": ["HSE06 single point with band energies (20 atoms, 54 k-points, bands at 8 k-points, spin-polarised): 35 min on 16 vCPUs (Intel Xeon).", "HSE06 single point with band energies, 2 runs (20 atoms, 54 k-points, spin-polarised): 23 min (bands at 8 k-points) and 30 min (bands at 14 k-points) on 32 vCPUs (Intel Xeon).", "PBEsol+U single point, 2 runs (20 atoms, 8 k-points, spin-polarised): 37 to 56 s each on 4 vCPUs (Intel Xeon).", "PBEsol+U search for the lowest filling of the orbitals (20 atoms, 8 k-points, spin-polarised, light settings): 4.2 min on 4 vCPUs (Intel Xeon).", "Together these used 38 vCPU-hours."]}}